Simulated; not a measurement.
{"formula": "Cs3Au2I7", "space_group": "I4/mmm", "property": "Mössbauer parameters", "of": {"nucleus": "197Au"}, "method": {"name": "r²SCAN+rVV10", "program": "dft", "known_error": "Those of linear gold(I) were 11 to 38% too small, and those of square-planar gold(III) up to 1.9 mm/s off, most of all where the measured one is near zero."}, "notes": ["Spin–orbit coupling is left out, which can move the gradients at and beside Au and I. In our tests it moved some heavy elements' by next to nothing, and Bi's in Bi₂Se₃ by over half.", "The line was fitted to shifts from −1.47 to +2.45 mm/s, so one outside that range may be further off."], "caution": "The crystal's structure or ground state is in some doubt; see the notes after the results.", "values": {"sites": {"Au": {"isomer_shift_mm_per_s": null, "quadrupole_splitting_mm_per_s": -0.21}}}, "structure": {"cell": {"a": 5.765, "c": 29.715}, "sites": [["Cs", "2a", 0, 0, 0], ["Cs", "4e", 0, 0, 0.1792], ["Au", "4e", 0, 0, 0.4039], ["I", "2b", 0, 0, 0.5], ["I", "4e", 0, 0, 0.3073], ["I", "8g", 0, 0.5, 0.0917]], "relaxed_in": "r²SCAN+rVV10", "starting_structure": "a calculated one from the Alexandria database"}, "ground_state": {"method": "r²SCAN+rVV10", "program": "dft", "energy_above_hull_meV_per_atom": 41, "magnetic_order": "none"}, "notes_on_the_results": {"notes": ["The parameters are for atoms at rest. Velocities are for the γ ray of 77.3 keV. The splitting has the sign of eQVzz, for the ground level's tabulated quadrupole moment Q of +547 mb (Stone, IAEA, INDC(NDS)-0833, 2021).", "At Au the isomer shift comes out as −1.49 mm/s.", "At Au, a coarser mesh of k-points changes the quadrupole splitting by 0.06 mm/s.", "So its gradient, in 10²¹ V/m², isn't given as a value: Vzz = −1.97 along c (towards a neighbouring I) and η = 0.", "By Löwdin's projections in the DFT code, Au's d orbitals hold 9.65 electrons, and dxy + dx²−y² − (dxz + dyz)/2 − dz² is +0.02, with z along the axis of Vzz. These counts move charge from anions to cations, so they compare only between sites with like neighbours, and to about 0.03 electron. A positive imbalance makes Vzz more positive, but uneven p orbitals, which aren't counted, often outweigh it.", "The isomer shift is against a source in Pt, from the density at the nucleus by a straight line that is fitted to the measured shifts of 12 sites. It misses those by nearly a fifth of their range, so the shift isn't given as a value.", "The remaining notes are on the crystal's structure and ground state.", "In our runs, under 1% of the halogen-rich crystals that began from a measured structure were metals without moments. So the real crystal may distort, split its valences or take moments, and have a gap, though HSE06 seldom opened one in such a metal's own structure."]}, "run_times": {"this_property": ["r²SCAN+rVV10 single point with electric field gradients (12 atoms, 512 k-points): 1.8 min on 4 vCPUs (Intel Xeon).", "r²SCAN+rVV10 single point with electric field gradients on a coarser k-mesh as a check (12 atoms, 243 k-points): 26 s on 4 vCPUs (Intel Xeon).", "r²SCAN+rVV10 single point (12 atoms, 243 k-points): 29 s on 16 vCPUs (Intel Xeon).", "Together these used 17 vCPU-minutes."]}}